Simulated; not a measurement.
{"formula": "Te", "space_group": "R-3", "property": "point defect", "of": {"defect": "F on Te's site"}, "method": {"name": "HSE06 supercell at one k-point, with the atoms held where r²SCAN+rVV10 left them after a search in PBEsol, and corrected for its size", "program": "VASP 6.6.1, with our DFT code for the band gap and the permittivities, and pydefect 0.10.1 for the correction"}, "notes": ["Charges from +1 to −1 were calculated, in a supercell of 48 atoms whose images lie 12.2 Å apart. There, at one mean-value k-point, away from Γ, VASP relaxed eleven defect structures with PBEsol, and then, with r²SCAN+rVV10, the best at each charge that the defect held. A relaxation stops, often at its first step in the second functional, once it is predicted to gain under 4 meV more in the first or 8 meV in the second, and that gain is counted. One that runs out of steps may have up to 50 meV left. The size correction (after Kumagai and Oba) uses a static permittivity of 20 to 68 by axis.", "Only the nearest neighbours are listed, so longer bonds may be left out.", "The remaining notes are on the crystal's structure and ground state.", "Without spin–orbit coupling, a narrow gap in r²SCAN+rVV10 of a compound of Sb, Te, Hg or Tl can be too wide as well as too narrow."], "structure": {"cell": {"a": 12.228, "c": 4.813}, "sites": [["Te", "18f", 0.0377, 0.2191, 0.1476]], "relaxed_in": "r²SCAN+rVV10", "starting_structure": "a calculated one from the Alexandria database"}, "values": {"host_band_gap_eV": 0.89, "stable_charges": [1, -1], "transition_levels": [{"charges": "+1/-1", "above_valence_band_eV": 0.18, "below_conduction_band_eV": 0.71}]}, "ground_state": {"method": "r²SCAN+rVV10", "program": "our DFT code", "energy_above_hull_meV_per_atom": 27, "magnetic_order": "none"}, "notes_on_the_results": {"notes": ["VASP then ran HSE06 on two of the defect's structures and on the perfect cell, with the atoms held. Those are the states that were stable in r²SCAN or might become so, and the hybrid hasn't tested any other charge. The valence-band top is the perfect cell's highest level, moved by r²SCAN's step from its k-point to the true top, and the gap of 0.9 eV is HSE06's by our DFT code. These values leave out spin–orbit coupling, which narrows the ground state's gap by 0.02 eV.", "As the Fermi level rises through the gap, the defect's charge goes from +1 to −1. (+1/−1) lies 0.18 eV above the valence-band top and 0.71 eV below the conduction-band bottom. It takes more than one electron at once (negative U), and there the charge 0 lies 0.18 eV higher by a hydrogen-like estimate.", "Counting from the valence-band top, the study from r²SCAN+rVV10's energies, in the same gap, has (+1/−1) at 0.17 eV.", "At a charge of +1, it has 2 Te at 1.98 to 3.47 Å, where Te had 5 Te at 2.86 to 3.48 Å (of which 3 Te are now 3.58 to 4.18 Å away), and lies 1.1 Å off the site. At a charge of −1, it has 2 Te at 2.00 to 3.45 Å, where Te had 5 Te at 2.86 to 3.48 Å (of which 3 Te are now 3.11 to 4.52 Å away), and lies 1.2 Å off the site.", "The remaining notes are on the crystal's structure and ground state.", "The crystal lies 27 meV per atom above another structure of this formula, a measured one (COD 9008580) in space group P3_221, whose strongest bonds, judged by their lengths, form chains."], "on_the_method": {"known_error": "Twenty donors' levels were 0.13 eV from measured ones on average, but the eight deeper than 0.1 eV were 0.3 off and the worst 1.2."}}, "run_times": {"this_property": ["Our DFT code, r²SCAN single point, 2 runs (6 atoms): 6 s (54 k-points) and 9 s (200 k-points) on 4 vCPUs (AMD EPYC).", "Our DFT code, r²SCAN single point with band energies, 6 runs (6 atoms, 112 k-points): from 7 s (bands at 23 k-points) to 18 s (bands at 135 k-points) on 4 vCPUs (AMD EPYC), summing to 63 s.", "Our DFT code, HSE06 single point with band energies (6 atoms, 112 k-points, bands at 12 k-points): 2.9 min on 16 vCPUs (AMD EPYC).", "Our DFT code, r²SCAN single point with band energies (6 atoms, 112 k-points, bands at 4 k-points): 7 s on 4 vCPUs (AMD EPYC).", "Our DFT code, r²SCAN DFPT Γ-point phonons, permittivity and Born charges with their ground state (6 atoms, 200 k-points, 2,048-point k-mesh for the density and further k-points of its own for the field's response): 2.1 min on 16 vCPUs (AMD EPYC).", "pydefect, finite-size charge corrections, 12 runs: 2 s each on 4 vCPUs (Intel Xeon), summing to 24 s.", "Its runs, timed or not, include those on the perfect crystal, and the semilocal search for the defect's structures."]}}